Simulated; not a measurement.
{"formula": "C3H4LiN7O", "space_group": "P-1", "property": "Seebeck coefficient against doping and temperature", "of": {"carriers": "holes"}, "method": {"name": "Boltzmann equation at a constant relaxation time, on HSE06's bands with spin–orbit coupling, as our own script fitted them to its levels and r²SCAN's", "program": "The DFT code and BoltzTraP2 26.3.1", "known_error": "In our only tests with gaps over 1 eV in r²SCAN, on three oxides and TiCoSb, whose gaps reach 2.2 eV, it fell short of all 14 measured coefficients, typically by a third. Our checks add no k-points between the lines that a note describes, so a value can occasionally be off by several times what they show, above all where many bands cross near an edge, as in a supercell."}, "notes": ["Each mass is that of one parabolic band with as many holes and the same conductivity or Seebeck coefficient.", "While one sign of carrier conducts, the coefficient depends on how the relaxation time changes with energy, and not on its length. The second set of values has scattering in proportion to the density of states, which in doped crystals missed measurements by more, nearly always falling short, and sometimes had the wrong sign.", "The highest power factor is sought among the dopings of 10¹⁷ to 10²¹ per cm³ that give the coefficient the carriers' own sign, and leave the Fermi level within 0.5 eV of the gap.", "Doping only moves the Fermi level in the static crystal's bands, which is crude at 10²¹ per cm³. Phonon drag and polarons are left out, and whether the crystal can be so doped or so heated isn't calculated.", "The remaining notes are on the crystal's structure and ground state.", "The gap in r²SCAN+rVV10 is typically 20 to 30% too narrow, by our tests."], "caution": "Some of these results are doubtful; see the notes after them.", "structure": {"cell": {"a": 3.385, "b": 9.813, "c": 10.438, "alpha": 115.7, "beta": 89.79, "gamma": 99.26}, "sites": [["Li", "2i", 0.0112, 0.3208, 0.0007], ["C", "2i", 0.0815, 0.7614, 0.3146], ["C", "2i", 0.2056, 0.5496, 0.3126], ["C", "2i", 0.2854, 0.7755, 0.5478], ["O", "2i", 0.4545, 0.2152, 0.0009], ["N", "2i", 0.0266, 0.6554, 0.1828], ["N", "2i", 0.1058, 0.5213, 0.1815], ["N", "2i", 0.1945, 0.6998, 0.4006], ["N", "2i", 0.2611, 0.9222, 0.6256], ["N", "2i", 0.37, 0.9456, 0.7574], ["N", "2i", 0.4025, 0.707, 0.6227], ["N", "2i", 0.4531, 0.8191, 0.7557], ["H", "2i", 0.0414, 0.8796, 0.3529], ["H", "2i", 0.29, 0.4699, 0.3493], ["H", "2i", 0.4156, 0.114, 0.9153], ["H", "2i", 0.4645, 0.1954, 0.0865]], "relaxed_in": "r²SCAN+rVV10", "starting_structure": "a measured one from the Crystallography Open Database"}, "values": {"net_doping_per_cm3": [1e+18, 1e+19, 1e+20, 1e+21], "seebeck_coefficient_microvolt_per_K": {"300 K": [734, 535, 336, 128], "600 K": [765, 566, 367, 160], "900 K": [780, 582, 383, 178]}, "seebeck_coefficient_with_scattering_by_density_of_states_microvolt_per_K": {"300 K": [770, 572, 373, 165], "600 K": [800, 602, 402, 194], "900 K": [812, 613, 414, 206]}, "seebeck_coefficient_by_axis_microvolt_per_K": {"best conducting": {"300 K": [735, 536, 337, 129], "600 K": [765, 567, 367, 161], "900 K": [781, 582, 383, 178]}, "second": {"300 K": [null, null, null, null], "600 K": [null, null, null, null], "900 K": [null, null, null, null]}, "third": {"300 K": [null, null, null, null], "600 K": [null, null, null, null], "900 K": [null, null, null, null]}}, "conductivity_over_relaxation_time_1e18_per_ohm_m_s": {"300 K": [0.0067, 0.067, 0.67, 6.7], "600 K": [0.0065, 0.065, 0.65, 6.4], "900 K": [0.0063, 0.063, 0.63, 6.1]}, "conductivity_over_relaxation_time_by_axis_1e18_per_ohm_m_s": {"best conducting": {"300 K": [0.02, 0.2, 2.0, 20], "600 K": [0.019, 0.19, 1.9, 19], "900 K": [0.019, 0.19, 1.9, 18]}, "second": {"300 K": [null, null, null, null], "600 K": [null, null, null, null], "900 K": [null, null, null, null]}, "third": {"300 K": [null, null, null, null], "600 K": [null, null, null, null], "900 K": [null, null, null, null]}}, "fermi_level_below_the_valence_band_top_eV": {"300 K": [-0.17, -0.11, -0.05, 0.03], "600 K": [-0.37, -0.25, -0.13, 0.01], "900 K": [-0.58, -0.4, -0.22, -0.02]}, "conductivity_mass_in_electron_masses": {"300 K": [4.2, 4.2, 4.2, 4.2], "600 K": [4.3, 4.3, 4.3, 4.4], "900 K": [4.5, 4.5, 4.5, 4.6]}, "seebeck_mass_in_electron_masses": {"300 K": [6.4, 6.4, 6.3, 4.9], "600 K": [4.1, 4.1, 4.0, 3.4], "900 K": [3.1, 3.1, 3.0, 2.6]}, "highest_power_factor_over_relaxation_time_1e10_W_per_m_K2_s": {"300 K": 13, "600 K": 17, "900 K": 19}, "doping_at_that_power_factor_per_cm3": {"300 K": 5e+20, "600 K": 7e+20, "900 K": 9e+20}, "seebeck_coefficient_at_that_power_factor_microvolt_per_K": {"300 K": 186, "600 K": 189, "900 K": 192}, "gap_of_these_bands_eV": 4.96}, "ground_state": {"method": "r²SCAN+rVV10", "program": "dft", "energy_above_hull_meV_per_atom": 234, "magnetic_order": "none"}, "notes_on_the_results": {"notes": ["The bands are r²SCAN's, corrected by a fit to HSE06's own levels at 40 k-points. Near the edges the fit misses a point that is left out of it by about 2 meV, on average.", "The bands have a gap of 4.96 eV, against a gap of 4.07 eV in r²SCAN with spin–orbit coupling.", "Within 0.3 eV of their top, the valence bands have maxima at the zone-boundary point k = (0, 0.5, 0) (one valley) and at Γ (one valley, 0.02 eV lower). Here k is in the reciprocal axes of the conventional cell. Valleys with a barrier of under 15 meV between them count as one. Where two bands cross, the interpolation can make the crossing look like a valley.", "The sums count the calculated bands' states within 1.2 eV of the band edges, with BoltzTraP2's limit on the Fermi function's argument (fd._FD_XMAX) set to 60. For the second set, our script finds the mean squared velocity at each energy in bins of 0.005 meV, on up to eight randomly shifted k-meshes.", "BoltzTraP2 interpolated the bands from 664 k-points that symmetry leaves distinct, and misses further points near the edges by about 1 meV. The crystal's lattice planes lie up to 9.4 Å apart, so each k-point near a band edge was put on a line of 12 across the zone, at right angles to those planes. As a check, the sums were repeated with lines of half as many, and with a Fourier series that is smoother from one line to the next, each time with other random shifts. That changes the given tables of Seebeck coefficients and conductivities by 1% or less, with a coefficient's size taken as at least 86 μV/K and at most 500. The values along an axis are null wherever it conducts under 2% as well as the best, since the fit's errors of a few meV can exceed the bands' own dispersion along it.", "The values without an axis are for grains of all orientations side by side. In so low a symmetry the axes are the conductivity's principal ones, which are found anew at each doping and temperature. It can conduct under 5% as well along the second and along the third as it does at best, so the coefficient there is of little use."]}, "run_times": {"this_property": ["r²SCAN single point, 2 runs (32 atoms): 6 s (40 k-points) and 14 s (144 k-points) on 16 vCPUs (AMD EPYC).", "r²SCAN single point with band energies, 2 runs (32 atoms, 40 k-points): 8 s (bands at 29 k-points) and 16 s (bands at 101 k-points) on 16 vCPUs (AMD EPYC).", "r²SCAN+SOC single point with band energies, 5 runs (32 atoms, 40 k-points): from 8 s (bands at 8 k-points) to 75 s (bands at 74 k-points) on 16 vCPUs, summing to 3.2 min.", "Gaussian-process model of a hybrid's correction to the bands, 3 runs: 1 to 2 s each on 4 vCPUs (Intel Xeon), summing to 5 s.", "HSE06+SOC single point with band energies, 2 runs (32 atoms, 16 k-points, light settings): 75 s (bands at 18 k-points) and 2.6 min (bands at 12 k-points) on 16 vCPUs.", "r²SCAN+SOC single point with band energies, 4 runs (32 atoms, 40 k-points): from 69 s to 4.9 min (both of those: bands at 114 k-points) on 16 vCPUs (Intel Xeon), summing to 8.9 min.", "BoltzTraP2, band interpolation and Boltzmann transport, 3 runs (32 atoms, 8 bands): from 7 s (334 irreducible k-points) to 11 s (664 irreducible k-points) on 4 vCPUs (AMD EPYC), summing to 27 s.", "BoltzTraP2, band interpolation and search for valleys (32 atoms, 8 bands, 216 irreducible k-points): 2 s on 4 vCPUs (AMD EPYC).", "Together these used 4.5 vCPU-hours."]}}